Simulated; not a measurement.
{"formula": "ThNi2Al3", "space_group": "P6/mmm", "property": "orbital make-up of the electronic states", "method": {"name": "r²SCAN, with Löwdin's projections of the states", "program": "our DFT code", "known_error": "In our tests on 61 crystals, our DFT code and VASP agreed within 0.05 eV on a centre and 1 point on a share nine times in ten, but another choice of orbitals often changes a share by 10 to 60% of itself, and typically moves a centre by 0.1 eV, or by 0.3 for an early metal's d and 0.7 for a metal's p."}, "notes": ["Our DFT code projects the states on free atoms' orbitals, made orthogonal by Löwdin's method, and our own script averages over energy, so counts and shares are approximate.", "A shell's centre is the mean energy of the middle 80% of its filled states, over all its element's atoms, and its marks are the means around their 10% and 90% points. Its count includes its share of the bonds, so a formally empty shell has one too.", "Energies are from the Fermi level, and states are counted down to −12 eV, or −17 for Th 6d and Al 3p. A shell may have gaps between its marks, so its centre is a mean and needn't be a level. Weight in a distant band can pull a mark far out, and the centre too.", "Densities of states are of both spins, and are converged to about 5%, except beside narrow peaks and in dips. Those at the Fermi level are averaged over about 0.1 eV, so beside a steep edge they take in its tail.", "The rest of the states lies in shells that aren't named, such as most elements' outer s, or in no orbital, as between the atoms. Most metals' empty p shells aren't projected on, so their neighbours' counts and shares take in part of that weight.", "The d shell of Th is wide enough to take in part of the neighbours' states, so its weight in the filled states and at the Fermi level can be too high.", "The f shell of Th is empty in the free atom, so its count is mixed in from other states, and its weight in the filled states and at the Fermi level depends much on the projection.", "These states are calculated without spin–orbit coupling, which would split Th 5f and Th 6d."], "structure": {"cell": {"a": 5.294, "c": 4.048}, "sites": [["Th", "1a", 0, 0, 0], ["Ni", "2c", "1/3", "2/3", 0], ["Al", "3g", 0.5, 0, 0.5]], "relaxed_in": "r²SCAN", "starting_structure": "a calculated one from the Materials Project"}, "values": {"filled_shells": {"Th 6d": {"electrons_per_atom": 3.0, "centre_eV": -2.47, "lower_mark_eV": -5.9, "upper_mark_eV": -0.5}, "Th 5f": {"electrons_per_atom": 0.5, "centre_eV": -1.68, "lower_mark_eV": -4.0, "upper_mark_eV": -0.2}, "Ni 3d": {"electrons_per_atom": 8.9, "centre_eV": -1.97, "lower_mark_eV": -3.1, "upper_mark_eV": -0.9}, "Al 3p": {"electrons_per_atom": 2.3, "centre_eV": -3.29, "lower_mark_eV": -7.2, "upper_mark_eV": -0.6}}, "states_at_the_fermi_level_per_eV_per_atom": 0.41, "mean_states_per_eV_per_atom_in_ranges_from_the_fermi_level": {"−1.5 to 0 eV": 0.92, "−0.3 to 0 eV": 0.52, "0 to 0.3 eV": 0.33, "0 to 1.5 eV": 0.36}, "shares_at_the_fermi_level_percent": {"Al 3p": 33, "Ni 3d": 31, "Th 6d": 20, "Th 5f": 8, "the rest": 8}, "states_at_the_fermi_level_per_eV_per_atom_of_its_element": {"Th 6d": 0.49, "Th 5f": 0.2, "Ni 3d": 0.39, "Al 3p": 0.27}}, "ground_state": {"method": "r²SCAN", "program": "our DFT code", "energy_above_hull_meV_per_atom": 0, "magnetic_order": "none"}, "notes_on_the_results": {"notes": ["Within 1.5 eV of the Fermi level the density of states, per eV and atom and averaged over about 0.1 eV, is highest (1.53) at −1.35 eV. Within 1.5 eV of the Fermi level it is lowest (0.29) at +0.35 eV."]}, "run_times": {"this_property": ["Our DFT code, r²SCAN single point with density of states (6 atoms, 576 k-points, 3,136-point k-mesh for the density of states): 19 s on 4 vCPUs (AMD EPYC)."]}}